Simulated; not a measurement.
{"subject": "A step of wet etching: the Hf–N bond of HfF₃–NH₂, attacked in water by water, with 3 further water molecules", "context": "The cluster is a free molecule that stands for one site of the oxidised surface of a nitride of Hf, with no lattice to hold it. A metal starts with at most four neighbours here, fewer than it has in many solids, and so may react far more easily than its film. Its levels include its uptake of water, which is taken to be fast, so they aren't like for like with a nonmetal's. It can take up only the case's own few waters, which it shares with any second metal, so it may still have too few. The etchant is met in rinses and every aqueous bath. Clusters and etchants are crossed systematically, so this needn't be a workable etch, and one step's rate isn't a film's etch rate.", "cluster_smiles": "[F][Hf:1]([F])([F])[NH2:2]", "etchant_smiles": "[OH2:3]", "numbered_atoms": "1 is the centre, 2 leaves it, and 3 or an atom like it attacks. Protons on N, O, S and halogens are free to move, so the names are of the starting forms.", "total_charge": 0, "method": {"search": "A learned potential (OrbMol-v2), with a correction for the solvent that we fitted to DFT, searched at random for the complexes, intermediates and saddles, with protons passing directly or by way of the other molecules. It kept only paths on which the named etchant breaks the named bond, though a water may bind the centre too, and which leave the cluster's other bonds whole. So an attack by another of the molecules, on another bond or on a capping group may be faster. Most of that search ran on a quicker network that we taught to copy the potential, which then refined the lowest. A second search tried more of the waters on each metal, and other ways of sharing them and their protons, at the minima and saddles of the likelier paths, and a third did so again at those that then seemed to decide the barrier. DFT converged those that seemed clearly lower, and ωB97M-V chose among them. B3LYP-D4 binds each of a metal's ligands about 10 kJ/mol more weakly than ωB97M-V. That, and its liking for H₃O⁺, were then allowed for in choosing those forms, the paths and the side wells. All structures are closed shells, so no path by way of radicals, or of the solid's own electrons and holes, was searched.", "structures_and_vibrations": "B3LYP-D4 in PySCF, in a C-PCM continuum of water with SMD's radii (but at least 2 Å for metals), then converged the lowest candidates, followed each saddle downhill to both its ends by relaxations in short steps, and gave the vibrations, by differences of its forces. Its basis is def2-SVP on H to F, and def2-TZVP on heavier atoms without the main groups' f functions, with diffuse functions on N, chalcogens and halogens. Every structure, vibration and energy here is from DFT or beyond. ", "energies": "Final energies are single points by PySCF, in the def2-TZVPD basis with density fitting, in SMD's continuum of water at 25 °C, with SMD18's radii for Br and I and at least 2 Å for each metal. Elements past Kr have def2's scalar-relativistic core potentials, and there is no other relativity, no spin–orbit coupling and no counterpoise correction. The second continuum is C-PCM, with 1.2 times the van der Waals radii (1.32 Å for H, and at least 2.4 Å for metals) and no surface tensions. The values in a vacuum are on the same structures. There most ions with two or more negative charges don't bind their last electrons, which only the basis holds in. CCSD(T) is a composite estimate of its basis limit in a vacuum, with ωB97M-V's solvation energy added: Hartree–Fock in quadruple zeta, MP2's correlation extrapolated from triple and quadruple zeta (both by PySCF), and Psi4's DLPNO-CCSD(T) less its local MP2 in triple zeta, with its normal cut-offs, but for a tight one on pairs and looser ones on triples. The bases are jun-cc-pV(n+d)Z for H, B to F and Al to Cl, cc-pwCVnZ for the d block, and aug-cc-pwCVnZ less its highest diffuse shell for the heavier p block, with core potentials from Cu on. The d block's outer cores and the heavier p block's d shells are correlated, and other cores are frozen. On 14 small reactions of ours, the local approximation was 0.014 eV (0.6% of their mean size) from canonical CCSD(T) on average, and at most 0.04 eV (3%), and bound every complex a little too weakly.", "charges_and_bond_orders": "Charges, Wiberg's bond orders (both in intrinsic atomic orbitals) and frontier levels are ωB97M-V's in SMD. Atoms are numbered by their lines in that point's own structure, and angles are in degrees.", "free_energies": "A free energy adds to each method's energy the zero-point and thermal terms of a rigid rotor and harmonic oscillator, with Grimme's free-rotor entropy for soft modes, at 1 mol/L. Each state is the lowest arrangement that was found for it, with no symmetry number or entropy of conformers, so values are for one bond. Changes of conformer and of hydrogen bonds, the moves of protons away from an intermediate's centre or within the reactants' and products' complexes, and a metal's uptake of water are all taken to be fast.", "barriers_and_rates": "The barrier is the largest rise in free energy along the path, from the separate reactants, their complex, or any intermediate that is reached before that rise's top. B3LYP-D4, with estimated thermal terms, judges which minima off the path are so reached. But where such a minimum seemed deep enough to raise the barrier, and its way in lay within about 30 kJ/mol of that top, ωB97M-V at 25 °C settles it for all methods. Every method's barrier is along the path that is lowest by ωB97M-V, which needn't be its own lowest. Rates are Eyring's, with no tunnelling or recrossing. The continuum is that of pure water at 25 °C at every temperature, which is a rough stand-in for a hot or concentrated bath, and its own entropy is counted in the energy. Bringing molecules together costs a gas's entropy here, so a barrier from the separate reactants probably grows too fast with temperature, by roughly 15 kJ/mol in 100 K, and these rates give no reliable activation energy."}, "known_errors": "These calculations missed their check against measurements, in every method. On 31 measured rates of molecules in water, ωB97M-V's barriers are 13 kJ/mol (17%) off on average, which is over a hundredfold in rate. It orders 49 of 53 clearly different pairs of molecules' rates rightly, but its differences are about as far off as the measured ones are large. Against 19 etch rates of Si, Ge and their compounds, each taken as one site's barrier, it's 27 kJ/mol (30%) off, and orders only 16 of 21 clear pairs rightly, so it doesn't predict selectivities. Its 22 activation energies are 30 kJ/mol (51%) too low on average. No molecule tested an oxidation, fluoride's attack on Si, or any bond of Si or Ge but Si–O, and nothing tested HfO₂, ZrO₂, a low-k film or any III–V compound but AlN. For metals, ωB97M-V's barriers are 15 kJ/mol (29%) too low on average for eight exchanges on dissolved Al and Ga. Against nine etch rates of metals' oxides they are 44 (54%) too low, and order only 8 of 14 clear pairs rightly. In our own tests, three new searches in place of the one, with an earlier and less thorough way of following them up, moved 102 barriers by 4 kJ/mol (6%) on average, 13 of them by over 10, and by at most 26. Converging and vibrating the structures again in a triple-zeta basis on every atom moved 21 smaller cases' barriers by 1.2 kJ/mol (1.4%) on average, and by at most 4. The forces leave out the grid's response. Adding it, on a finer grid, moved 34 structures' free energies by 0.3 kJ/mol on average (0.4% of a typical barrier), and by at most 3.", "separate_reactants": {"about": "The zero of every level is the cluster alone at 1 mol/L, and the etchant together with its waters at 13.8 mol/L, which is pure water's 55.3 shared among such clusters, each in the continuum. Its metal has taken up no more water there, so the other levels include any that it then binds.", "cluster": {"centre": "Hf2", "centre's_charge": 2.04, "centre's_neighbours": [{"atoms": "Hf2–N1", "group": "NH₂, which leaves", "length_ang": 2.023, "bond_order": 1.01, "charge": -1.0, "hydrogen_bonds_accepted": 0}, {"atoms": "Hf2–F3", "group": "F", "length_ang": 1.959, "bond_order": 0.73, "charge": -0.57, "hydrogen_bonds_accepted": 0, "angle_from_the_leaving_atom": 108}, {"atoms": "Hf2–F4", "group": "F", "length_ang": 1.95, "bond_order": 0.76, "charge": -0.55, "hydrogen_bonds_accepted": 0, "angle_from_the_leaving_atom": 107}, {"atoms": "Hf2–F5", "group": "F", "length_ang": 1.953, "bond_order": 0.75, "charge": -0.56, "hydrogen_bonds_accepted": 0, "angle_from_the_leaving_atom": 106}], "highest_filled_eV": -9.824, "lowest_empty_eV": 0.682}, "etchant_with_its_waters": {"molecules": "4 H₂O", "highest_filled_eV": -11.552}}, "mechanism": "hydrolysis, in which the metal's uptake of water isn't counted as a step of its own", "lowest_path_found": [{"point": "the reactants' complex", "molecules": "HfH₆NO₂F₃ + 2 H₂O", "free_energy_at_25_C_kJ_per_mol": {"ωB97M-V": -157.5, "PBE0-D3(BJ)": -142.1, "r²SCAN-D4": -156.1, "LC-ωPBE-D3(BJ)": -157.4, "CCSD(T)": -156.2, "ωB97M-V in C-PCM": -187.8}, "energy_without_thermal_terms_by_ωB97M-V_kJ_per_mol": -211.5, "centre": "Hf2", "centre's_charge": 1.8, "centre's_neighbours": [{"atoms": "Hf2–N5", "group": "NH₃, which leaves", "length_ang": 2.372, "bond_order": 0.35, "charge": -0.81, "hydrogen_bonds_accepted": 0}, {"atoms": "Hf2–F1", "group": "F", "length_ang": 1.996, "bond_order": 0.68, "charge": -0.58, "hydrogen_bonds_accepted": 0, "angle_from_the_leaving_atom": 170}, {"atoms": "Hf2–F3", "group": "F", "length_ang": 2.032, "bond_order": 0.58, "charge": -0.59, "hydrogen_bonds_accepted": 1, "angle_from_the_leaving_atom": 83}, {"atoms": "Hf2–F4", "group": "F", "length_ang": 2.003, "bond_order": 0.64, "charge": -0.6, "hydrogen_bonds_accepted": 0, "angle_from_the_leaving_atom": 85}, {"atoms": "Hf2–O7", "group": "OH₂", "length_ang": 2.277, "bond_order": 0.34, "charge": -0.72, "hydrogen_bonds_accepted": 0, "angle_from_the_leaving_atom": 83}, {"atoms": "Hf2–O9", "group": "OH", "length_ang": 1.951, "bond_order": 0.97, "charge": -0.81, "hydrogen_bonds_accepted": 0, "angle_from_the_leaving_atom": 90}]}, {"point": "saddle 1", "what": "Between the two ends of its descents, Hf2–N5 breaks.", "unstable_mode_per_cm": "151i", "that_mode_mostly_changes": ["Hf2–N5"], "free_energy_at_25_C_kJ_per_mol": {"ωB97M-V": -115.3, "PBE0-D3(BJ)": -92.2, "r²SCAN-D4": -112.0, "LC-ωPBE-D3(BJ)": -107.9, "CCSD(T)": -110.4, "ωB97M-V in C-PCM": -144.7}, "energy_without_thermal_terms_by_ωB97M-V_kJ_per_mol": -172.9, "centre": "Hf2", "centre's_charge": 1.83, "centre's_neighbours": [{"atoms": "Hf2–N5", "group": "NH₃, which leaves", "length_ang": 3.061, "bond_order": 0.11, "charge": -0.84, "hydrogen_bonds_accepted": 1}, {"atoms": "Hf2–F1", "group": "F", "length_ang": 2.008, "bond_order": 0.62, "charge": -0.61, "hydrogen_bonds_accepted": 0, "angle_from_the_leaving_atom": 80}, {"atoms": "Hf2–F3", "group": "F", "length_ang": 2.005, "bond_order": 0.63, "charge": -0.61, "hydrogen_bonds_accepted": 0, "angle_from_the_leaving_atom": 81}, {"atoms": "Hf2–F4", "group": "F", "length_ang": 1.99, "bond_order": 0.68, "charge": -0.58, "hydrogen_bonds_accepted": 0, "angle_from_the_leaving_atom": 65}, {"atoms": "Hf2–O6", "group": "OH₂", "length_ang": 2.321, "bond_order": 0.32, "charge": -0.72, "hydrogen_bonds_accepted": 0, "angle_from_the_leaving_atom": 61}, {"atoms": "Hf2–O7", "group": "OH₂", "length_ang": 2.302, "bond_order": 0.33, "charge": -0.71, "hydrogen_bonds_accepted": 0, "angle_from_the_leaving_atom": 132}, {"atoms": "Hf2–O8", "group": "OH", "length_ang": 2.019, "bond_order": 0.82, "charge": -0.88, "hydrogen_bonds_accepted": 0, "angle_from_the_leaving_atom": 154}]}, {"point": "the products' complex", "molecules": "HfH₄O₃F₃⁻ + NH₄⁺ + H₂O", "free_energy_at_25_C_kJ_per_mol": {"ωB97M-V": -161.7, "PBE0-D3(BJ)": -146.4, "r²SCAN-D4": -163.8, "LC-ωPBE-D3(BJ)": -160.5, "CCSD(T)": -157.6, "ωB97M-V in C-PCM": -193.6}, "energy_without_thermal_terms_by_ωB97M-V_kJ_per_mol": -218.5, "centre": "Hf2", "centre's_charge": 1.8, "centre's_neighbours": [{"atoms": "Hf2–N5", "group": "NH₄, which leaves", "length_ang": 4.127, "bond_order": 0, "charge": -0.62, "hydrogen_bonds_accepted": 0}, {"atoms": "Hf2–F1", "group": "F", "length_ang": 2.012, "bond_order": 0.62, "charge": -0.62, "hydrogen_bonds_accepted": 0}, {"atoms": "Hf2–F3", "group": "F", "length_ang": 2.027, "bond_order": 0.61, "charge": -0.62, "hydrogen_bonds_accepted": 0}, {"atoms": "Hf2–F4", "group": "F", "length_ang": 2.044, "bond_order": 0.56, "charge": -0.6, "hydrogen_bonds_accepted": 1}, {"atoms": "Hf2–O6", "group": "OH₂", "length_ang": 2.361, "bond_order": 0.29, "charge": -0.72, "hydrogen_bonds_accepted": 0}, {"atoms": "Hf2–O7", "group": "OH", "length_ang": 2.084, "bond_order": 0.64, "charge": -0.89, "hydrogen_bonds_accepted": 1}, {"atoms": "Hf2–O8", "group": "OH", "length_ang": 2.013, "bond_order": 0.83, "charge": -0.88, "hydrogen_bonds_accepted": 0}]}], "barrier": {"at_25_C_kJ_per_mol": {"ωB97M-V": 42.2, "PBE0-D3(BJ)": 49.9, "r²SCAN-D4": 44.0, "LC-ωPBE-D3(BJ)": 49.5, "CCSD(T)": 45.9, "ωB97M-V in C-PCM": 43.0}, "range_over_the_methods_kJ_per_mol": 7.7, "that_range_as_percent_of_ωB97M-V's_barrier": 18, "by_ωB97M-V_it_runs": "from the reactants' complex to saddle 1", "its_parts_by_ωB97M-V_kJ_per_mol": {"energy_in_a_vacuum": 65.1, "the_continuum": -26.5, "zero_point_energy": 0.4, "thermal_enthalpy": -2.0, "minus_T_times_entropy": 5.2}, "the_same_rise_by_the_structures'_B3LYP-D4_kJ_per_mol": 55.7}, "rates": [{"celsius": 25, "barrier_by_ωB97M-V_kJ_per_mol": 42.2, "log10_of_the_rate_per_second_in_pure_water": {"ωB97M-V": 5.4, "PBE0-D3(BJ)": 4.1, "r²SCAN-D4": 5.1, "LC-ωPBE-D3(BJ)": 4.1, "CCSD(T)": 4.8, "ωB97M-V in C-PCM": 5.3}}, {"celsius": 80, "barrier_by_ωB97M-V_kJ_per_mol": 42.9, "log10_of_the_rate_per_second_in_pure_water": {"ωB97M-V": 6.5, "PBE0-D3(BJ)": 5.4, "r²SCAN-D4": 6.2, "LC-ωPBE-D3(BJ)": 5.4, "CCSD(T)": 6.0, "ωB97M-V in C-PCM": 6.4}}, {"celsius": 160, "barrier_by_ωB97M-V_kJ_per_mol": 44.1, "log10_of_the_rate_per_second_in_pure_water": {"ωB97M-V": 7.6, "PBE0-D3(BJ)": 6.7, "r²SCAN-D4": 7.4, "LC-ωPBE-D3(BJ)": 6.8, "CCSD(T)": 7.2, "ωB97M-V in C-PCM": 7.5}}], "net_reaction": {"about": "That bond's reaction with the neutral reagent, between separate molecules in the continuum with no explicit water, each at 1 mol/L but for water, which is pure. Against eight measured equilibria, ωB97M-V's net reactions are 28 kJ/mol (109%) too favourable for the four in which HF replaces a borate's OH, and 6 (47%) off on average for the rest.", "smiles": "O + [NH2][Hf]([F])([F])[F] >> N + [OH][Hf]([F])([F])[F]", "free_energy_at_25_C_kJ_per_mol": {"ωB97M-V": -72.1, "PBE0-D3(BJ)": -69.2, "r²SCAN-D4": -73.9, "LC-ωPBE-D3(BJ)": -72.7, "CCSD(T)": -73.7, "ωB97M-V in C-PCM": -69.7}, "energy_without_thermal_terms_by_ωB97M-V_kJ_per_mol": -60.8}, "starts_in_the_search": 10995, "series": ["MF₃–NH₂, in which what changes is the element M", "HfF₃–NH₂ with each etchant"], "structures_ang": {"the separate cluster": ["N -0.289 0.734 0.953", "Hf 0.154 -0.450 -0.626", "F 2.086 -0.776 -0.618", "F -0.419 0.489 -2.238", "F -0.733 -2.159 -0.303", "H -0.508 1.731 0.903", "H -0.292 0.431 1.929"], "the reactants' complex": ["F 2.580 -1.258 1.768", "Hf 0.661 -0.998 1.283", "F 0.815 1.019 1.086", "F 0.331 -2.921 0.834", "N -1.476 -0.639 0.319", "O 0.093 0.734 -2.521", "O 1.334 -0.905 -0.890", "O -0.600 2.557 -0.622", "O -0.149 -0.999 3.058", "H -1.920 0.214 0.671", "H -1.446 -0.548 -0.701", "H -2.119 -1.408 0.524", "H 1.477 -1.744 -1.355", "H 0.667 1.130 -3.195", "H 0.893 -0.279 -1.548", "H -0.173 1.482 -1.927", "H -0.212 3.441 -0.710", "H -0.687 -0.985 3.855", "H -0.069 2.108 0.072"], "saddle 1": ["F -0.275 1.512 0.948", "Hf 0.369 0.779 -0.808", "F 1.334 -0.432 -2.081", "F 1.951 1.984 -0.716", "N 2.603 -0.192 1.048", "O 0.108 -1.257 0.275", "O -1.755 -0.020 -1.194", "O -0.471 2.044 -2.139", "O -2.506 -1.323 1.065", "H 2.879 -0.970 1.653", "H 2.669 0.653 1.619", "H 3.329 -0.116 0.332", "H 0.878 -1.236 0.879", "H -2.857 -0.811 1.811", "H -2.229 -0.457 -0.444", "H -2.365 0.614 -1.602", "H 0.072 2.762 -2.496", "H -3.021 -2.146 1.048", "H -0.714 -1.388 0.802"], "the products' complex": ["F 1.317 0.206 2.892", "Hf -0.254 -0.376 1.776", "F -1.491 0.696 2.973", "F -1.714 -0.419 0.347", "N 0.845 -0.402 -2.202", "O 0.178 1.706 0.749", "O 1.020 -1.221 0.360", "O -0.705 -2.090 2.730", "O -1.270 1.429 -1.532", "H 0.957 -0.761 -1.199", "H -0.262 1.827 -0.129", "H 0.101 0.321 -2.208", "H 1.112 1.933 0.620", "H 1.725 0.007 -2.532", "H 1.926 -1.480 0.584", "H -1.732 0.758 -0.983", "H -0.381 -2.968 2.484", "H -1.954 2.007 -1.903", "H 0.580 -1.171 -2.826"]}, "run_times": ["search by a learned potential (OrbMol-v2) plus a model of solvation, 5 runs (12 to 19 atoms): 147 to 1,024 s each on 16 vCPUs (AMD EPYC).", "convergence of saddles, with the descents to their ends, by B3LYP-D4 in C-PCM water, in PySCF (19 atoms): 478 s on 8 vCPUs (AMD EPYC).", "relaxation of the lowest candidates by B3LYP-D4 in C-PCM water, in PySCF, 2 runs (19 atoms): 263 to 397 s each on 8 vCPUs (AMD EPYC, Intel Xeon).", "vibrations by B3LYP-D4 in C-PCM water, in PySCF, 3 runs (19 atoms): 457 to 470 s each on 16 vCPUs (Intel Xeon).", "def2-TZVPD single points in PySCF, in four functionals in SMD water, and in ωB97M-V also in C-PCM and a vacuum, 8 runs (3 to 19 atoms): 14 to 476 s each on 4 vCPUs (AMD EPYC).", "search by a learned potential (OrbMol-v2) plus a model of solvation, 4 runs (3 to 7 atoms): 10 to 144 s each on 4 vCPUs (AMD EPYC).", "relaxation of the lowest candidates by B3LYP-D4 in C-PCM water, in PySCF, 5 runs (3 to 12 atoms): 17 to 133 s each on 4 vCPUs (AMD EPYC, Intel Xeon).", "vibrations by B3LYP-D4 in C-PCM water, in PySCF, 5 runs (3 to 12 atoms): 7 to 235 s each on 4 vCPUs (AMD EPYC, Intel Xeon)."]}